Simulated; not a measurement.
{"formula": "Fr2CoCl6", "space_group": "Fm-3m", "property": "electric field gradients and quadrupole couplings", "method": {"name": "r²SCAN+U+rVV10 (U = 2.3 eV on Co)", "program": "dft", "known_error": "In our tests on 74 crystals, none a known magnet or with a U, 83 quadrupole couplings lay typically 10% from the measured ones, but small ones can be far off, and in four salts with nearly degenerate d orbitals Fe's Mössbauer splittings were mostly 1.6 to 3 times too large."}, "notes": ["The gradients are for atoms at rest. Vzz is the tensor's principal value of largest size. A coupling is the size of eQVzz/h, for the isotope's tabulated quadrupole moment Q (Stone, IAEA, INDC(NDS)-0833, 2021).", "We haven't compared a gradient at Fr with measurement, so the known error doesn't cover it.", "The gradients are those of the magnetic state, whose order, uneven filling of the orbitals or slight distortion can give a site a gradient or an asymmetry that the structure's symmetry forbids. Where it makes a site's atoms differ, the largest is given. An NQR line leaves out the hyperfine field of that order, which would split it.", "The values leave out spin–orbit coupling.", "The remaining notes are on the crystal's structure and ground state.", "Nearly all the compounds of Fr from which the hull is built are copies of like elements' compounds, so a missing competing phase is likelier than usual.", "In our tests on five chlorides and bromides, the gap in r²SCAN with a U was up to 1.5 eV too narrow.", "r²SCAN+U+rVV10 can choose the wrong magnetic order, or give one to a crystal that really has none."], "caution": "The crystal's structure or ground state is in some doubt; see the notes after the results.", "values": {"sites": {"Fr": {"Vzz_1e21_V_per_m2": 1.16, "asymmetry": 0.0}, "Co": {"Vzz_1e21_V_per_m2": 12.6, "asymmetry": 0.0, "isotope": "59Co", "quadrupole_coupling_size_MHz": 128, "highest_NQR_line_MHz": 27.3}, "Cl": {"Vzz_1e21_V_per_m2": 24.7, "asymmetry": 0.07, "Vzz_axis": "along ⟨100⟩ (towards a neighbouring Co)", "isotope": "35Cl", "quadrupole_coupling_size_MHz": 48.8, "highest_NQR_line_MHz": 24.4}}}, "structure": {"cell": {"a": 10.242}, "sites": [["Fr", "8c", 0.25, 0.25, 0.25], ["Co", "4a", 0, 0, 0], ["Cl", "24e", 0.2213, 0, 0]], "relaxed_in": "r²SCAN+U+rVV10 (U = 2.3 eV on Co)", "starting_structure": "a guess, made by putting other elements into another crystal's structure, with its cell estimated from like compounds, by learned potentials and a fit to DFT's volumes"}, "ground_state": {"method": "r²SCAN+U+rVV10", "program": "dft", "energy_above_hull_meV_per_atom": 71, "magnetic_order": "antiferromagnetic", "kind_of_order_is_decided_in_this_method": false}, "notes_on_the_results": {"notes": ["Among the atoms of Cl, Vzz lies along 3 different directions.", "By Löwdin's projections, Cl's p orbital along the axis of Vzz holds 1.56 electrons, and the two across it 1.96 each on average. These counts move charge from anions to cations, so they compare only between sites with like neighbours, and to about 0.03 electron. In our tests such counts followed large changes of a gradient, but not always those of about 10%.", "The remaining notes are on the crystal's structure and ground state.", "The magnetic order is undecided, since the lowest states are too close to rank with confidence.", "The gap depends on the order: in r²SCAN+U+rVV10 and on the same k-points, another state, with a net moment of 1.0 μB per formula unit, has a gap that is 0.20 eV narrower.", "The electrons with a U may settle in several states, and this is the lowest that a search found in this cell."]}, "run_times": {"this_property": ["r²SCAN+U+rVV10 single point with electric field gradients (18 atoms, 196 k-points, spin-polarised): 68 s on 16 vCPUs (Intel Xeon).", "r²SCAN+U+rVV10 single point (18 atoms, 196 k-points, spin-polarised): 1.8 min on 16 vCPUs (Intel Xeon).", "Together these used 47 vCPU-minutes."]}}